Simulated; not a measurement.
{"fragment": "HCOO", "formula": "CHO2", "covered_by": "(EtCp)*, 3 in the cell, or 1.9 a nm²", "abbreviations": {"EtCp": "ethylcyclopentadienyl, C7H9"}, "face": "Ir(111)", "about": "Part of a network of reactions for the thermal atomic layer deposition of Ir on itself. The slab was cut from the crystal at rev-vdW-DF2's lattice (a = 3.859 Å), and is 11.1 Å thick, with its lowest 67% of atoms held. In rev-vdW-DF2's tests of this slab with Cl, CO and an adatom, a finer k-mesh than the energies' moved an energy of adsorption by up to 0.02 eV (1.0%), a wider cell (where the site was the same) by 0.05 eV (2.3%), and more held layers by 0.06 eV (2.9%), where the percentages are of those energies' mean size.", "method": "Plane-wave PAW DFT in our DFT code. rev-vdW-DF2 made the structures and vibrations, from starts that learned potentials proposed, and r²SCAN+rVV10, optB88-vdW and RPBE are single points on those structures. optB88-vdW is close kin to rev-vdW-DF2, so their agreement shows little. RPBE has no dispersion, so it binds large fragments too weakly, to the slab and to each other. A star marks what is adsorbed. Energies are electronic, with no zero-point energy unless they say so. PET-MAD ran with D3 dispersion. The slab is Ir150, with its lowest 100 atoms held, in a cell of 1.61 nm² by 30 Å, with a dipole correction. Its k-mesh is 2×2 shifted for structures and 3×3 shifted for energies, which are extrapolated from a Gaussian smearing of 0.2 eV. Each energy had a search for lower electronic states. rev-vdW-DF2's also tested for a magnet, and the other methods have spin only where it found one. In a bond or a structure the slab's atoms are marked (s) and the layer's (l), and z is from the slab's highest atom under the layer alone. Atoms count as bonded within 1.22 times the sum of their covalent radii plus 0.1 Å, and hollows of different stacking aren't told apart. Wavenumbers are with the slab held still, so by the reduced mass the stretch of a bond to one of its atoms is too low, by up to about half where that atom is much the lighter. The layer is held still too, so the stretch of a heavy atom's bond to one of its light atoms can be several times too low. The layer's copies are spectators, and whatever the equation names is added to them. Every structure has that same count, which stay whole on the slab but are arranged anew, and its energy is taken against the layer alone, as its own search arranged it, which needn't be the lowest way. What is added can squeeze the spectators into the rest of a small cell, which can cost more than on a wide face at this coverage. Only a metal atom that is added, bare or in a complex, may bond to spectators, and not if one of its ligands is their like. Any other bond to one counts as another species, and so as another step. Whether such a layer would form, or last at a process's temperature, isn't tested here.", "the_layer_alone_in_rev-vdW-DF2": {"copies_by_their_bonds": {"C to 1 Ir (×5)": 3}}, "known_errors": ["Against 9 binding energies of H, O and small molecules on Ru, Rh and Ir, derived from measurements, the mean absolute error was 0.33 eV (29% of the mean size) in rev-vdW-DF2, 0.49 (43%) in r²SCAN+rVV10, 0.33 (29%) in optB88-vdW and 0.29 (25%) in RPBE. In rev-vdW-DF2, all of them were too strong. RPBE's error is mostly that of NH₃ and two alkanes, which it binds too weakly or not at all. In rev-vdW-DF2, 7 differences between them of over 0.2 eV (0.61 on average) were 25% off, and 100% had the right sign. So rev-vdW-DF2 missed our pass mark (0.2 eV and 25%, with differences under 50% off and 85% right in sign). Trends between faces are barely tested. No measured case had a halogen, a precursor or a large ligand, or was on Mo or a compound.", "That check is of clean faces. Among spectators only two values were checked, water's binding among O on Ru and CO's barrier to burning among O on Rh (with 0.44 of a layer, against the measured 0.5), and the mean absolute error was 0.18 eV (20% of the mean size) in rev-vdW-DF2, 0.33 (37%) in r²SCAN+rVV10, 0.18 (21%) in optB88-vdW and 0.27 (30%) in RPBE. These are too few for a pass.", "A lower arrangement may exist. A fragment that is no step's reactant has seldom had such a start.", "Of 161 random states and tops on covered faces, a search twice as long from another seed found one lower by over 0.1 eV for 29 (18%), by 1.12 eV at most, and only a higher one for 25. It found one for 1 of the 2 that had none.", "In 14 random cases with no spin in the narrower cells, VASP's r²SCAN+rVV10 gave the saddles' heights over their two ends within 0.008 eV of this program's on average (1.0% of their mean size), and 0.04 eV at worst."], "search": "The learned potential PET-MAD relaxed 69 starts, and then 32 changes to the lowest. Some were set aside, as it bonded to a spectator (6 starts). Another learned potential relaxed the lowest again. DFT relaxed 4 of the proposed structures.", "reaction": "2 H2O(g) + CH4(g) → HCOO* + 3.5 H2(g)", "its_energy_eV": {"covered": {"rev-vdW-DF2": 1.18, "r²SCAN+rVV10": 1.23, "optB88-vdW": 1.04, "RPBE": 2.09, "range": "1.05 eV, 76% of their mean size (0.19 eV without RPBE)", "signs": "agree"}, "clean": {"rev-vdW-DF2": 1.11, "r²SCAN+rVV10": 1.13, "optB88-vdW": 0.99, "RPBE": 2.03}}, "rise_from_the_clean_face_eV": {"rev-vdW-DF2": 0.07, "r²SCAN+rVV10": 0.09, "optB88-vdW": 0.04, "RPBE": 0.06, "range": "0.05 eV, of values near zero (0.05 eV without RPBE)", "signs": "agree"}, "in_rev-vdW-DF2": {"bonded": "O to 1 Ir (×2)", "bonded_on_the_clean_face": "O to 1 Ir (×2)", "bonds_to_the_slab_Å": {"O1–Ir(s)": [2.15], "O4–Ir(s)": [2.15]}, "own_bonds_Å": {"O1–C2": 1.27, "C2–H3": 1.11, "C2–O4": 1.27}, "bader_charge_e": -0.57, "bader_charges_e": {"O1": -1.1, "C2": 1.57, "H3": 0.06, "O4": -1.09}, "work_function_eV": {"the_layer_alone": 3.85, "with_it": 3.88}, "wavenumbers_cm-1": "115 143 158 286 336 349 752 946 1287 1327 1506 2919", "to_the_nearest_spectators_Å": ["O4–H(l) 2.43", "O1–H(l) 2.47", "C2–H(l) 3.29"], "structure_Å": "O1 0.00 0.00 1.95; C2 -0.61 0.96 2.50; H3 -0.65 0.93 3.60; O4 -1.18 1.96 1.96; Ir(s) 0.13 -0.15 -0.19; Ir(s) -1.26 2.19 -0.18; H(l) 0.83 3.27 2.31; H(l) 0.03 -2.45 2.30; H(l) -3.79 0.13 2.72"}, "notes": ["Some of the clean face's values are from a cell of another width."], "run_times": ["a search for a fragment's layers with the learned potential PET-MAD (262 atoms): 4,219 s on 16 vCPUs (AMD EPYC).", "anneals by molecular dynamics, and relaxations with a learned potential, and not DFT (198 atoms): 129 s on one shared H100.", "relaxations with a learned potential, and not DFT, 2 runs (198 to 202 atoms): 2 s each on one shared H100.", "rev-vdW-DF2 relaxation of a slab in our DFT code, 8 runs (198 to 202 atoms): 288 to 625 s each on 16 vCPUs (AMD EPYC, Intel Xeon).", "a run of our DFT code that needed more memory, 2 runs (198 atoms): 354 to 375 s each on 16 vCPUs (AMD EPYC).", "rev-vdW-DF2 single point on a slab in our DFT code, with a search for lower electronic states, 3 runs (198 to 202 atoms): 757 to 1,034 s each on 32 vCPUs (AMD EPYC).", "a search for a fragment's poses with the learned potential PET-MAD (154 atoms): 1,122 s on 16 vCPUs (Intel Xeon).", "a search for a fragment's poses among spectators with the learned potential PET-MAD (202 atoms): 1,291 s on 16 vCPUs (Intel Xeon).", "r²SCAN+rVV10 single point on a slab in our DFT code, with a search for lower electronic states (198 atoms): 1,107 s on 16 vCPUs (AMD EPYC).", "optB88-vdW single point on a slab in our DFT code, with a search for lower electronic states (198 atoms): 340 s on 16 vCPUs (AMD EPYC).", "RPBE single point on a slab in our DFT code, with a search for lower electronic states (198 atoms): 311 s on 16 vCPUs (AMD EPYC).", "rev-vdW-DF2 single point on a slab in our DFT code, with a search for lower electronic states (198 atoms): 130 s on 16 vCPUs (AMD EPYC).", "rev-vdW-DF2 force constants of an adsorbate by finite differences in our DFT code (202 atoms): 2,435 s on 16 vCPUs (Intel Xeon).", "r²SCAN+rVV10 single point on a slab in our DFT code, with a search for lower electronic states (202 atoms): 375 s on 32 vCPUs (AMD EPYC).", "optB88-vdW single point on a slab in our DFT code, with a search for lower electronic states (202 atoms): 141 s on 32 vCPUs (AMD EPYC).", "RPBE single point on a slab in our DFT code, with a search for lower electronic states (202 atoms): 228 s on 32 vCPUs (Intel Xeon)."]}